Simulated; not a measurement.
{"formula": "Zn2P2Se6", "space_group": "C2/m", "property": "effective masses", "method": {"name": "r²SCAN+rVV10 without spin–orbit coupling or phonons, as the bare bands' conductivity masses, averaged over each edge's carriers at 300 K", "program": "The DFT code and BoltzTraP2 26.3.1", "known_error": "In our tests against HSE06 with spin–orbit coupling, r²SCAN's mean masses were 8% off for the electrons of 12 semiconductors and 13% off for the holes of nine, which were mostly too light."}, "notes": ["A carrier's mass is the harmonic mean over directions.", "The distance to the next band is the least at one k-point, among the states within 0.1 eV of the edge.", "Coordinates of k are in the reciprocal axes of the conventional cell.", "The remaining notes are on the crystal's structure and ground state.", "The gap in r²SCAN+rVV10 is typically 20 to 30% too narrow, by our tests."], "values": {"electron_mass_mₑ": 0.21, "electron_masses_by_direction_mₑ": {"at 2° from the normal to the ab plane": 0.6, "across that direction": 0.16}, "electron_mass_within_layers_mₑ": 0.16, "electron_density_of_states_mass_mₑ": 0.24, "effective_density_of_conduction_states_at_300_K_per_cm3": 2.9e+18, "conduction_bottom_at": "Γ", "distance_to_the_next_conduction_band_eV": 0.86, "hole_mass_mₑ": 0.61, "hole_masses_by_direction_mₑ": {"at 3° from the normal to the ab plane": 4.1, "across that direction": 0.43}, "hole_mass_within_layers_mₑ": 0.43, "hole_density_of_states_mass_mₑ": 1.3, "effective_density_of_valence_states_at_300_K_per_cm3": 3.8e+19, "valence_top_at": "near k = (0.33, 1, −0.38)", "distance_to_the_next_valence_band_eV": 0.4}, "structure": {"cell": {"a": 6.274, "b": 10.868, "c": 7.045, "beta": 106.91}, "sites": [["Zn", "4g", 0, 0.1673, 0], ["P", "4i", 0.4461, 0, 0.8353], ["Se", "4i", 0.2428, 0, 0.2477], ["Se", "8j", 0.25, 0.3311, 0.2487]], "relaxed_in": "r²SCAN+rVV10", "starting_structure": "a calculated one, made by putting other elements into a structure from the Materials Project or the Crystallography Open Database and relaxing it with the learned potential PET-OMat"}, "ground_state": {"method": "r²SCAN+rVV10", "program": "dft", "energy_above_hull_meV_per_atom": 0, "magnetic_order": "none"}, "run_times": {"this_property": ["r²SCAN+rVV10 single point with band energies, 5 runs (10 atoms, 45 k-points): from 6 s (bands at 77 k-points) to 17 s (bands at 320 k-points) on 16 vCPUs (AMD EPYC), summing to 65 s.", "r²SCAN+rVV10 single point with band energies (10 atoms, 45 k-points, bands at 1 k-point): 9 s on 4 vCPUs (AMD EPYC).", "BoltzTraP2, band interpolation and Boltzmann transport (10 atoms, 4 bands, 583 irreducible k-points): 8 s on 4 vCPUs (AMD EPYC).", "Together these used 18 vCPU-minutes."]}}